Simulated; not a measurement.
{"material": "AlAs₀.₆₈₇₅Sb₀.₃₁₂₅/Zn₀.₄₃₇₅Mg₀.₅₆₂₅Se on InP(110)", "family": "junctions between semiconductors of different families", "design": {"substrate": "InP", "face": "110", "first": "AlAs0.6875Sb0.3125", "second": "Zn0.4375Mg0.5625Se"}, "junction": "AlAs₀.₆₈₇₅Sb₀.₃₁₂₅/Zn₀.₄₃₇₅Mg₀.₅₆₂₅Se on InP(110)", "substrate": "InP", "face": "110", "method": "VASP. Each layer is strained to the substrate's lattice and relaxed in r²SCAN+rVV10. Its band edges are HSE06's, plus the shift that spin–orbit coupling gives the valence edge in r²SCAN. A superlattice of the two, relaxed in r²SCAN, lines them up. An alloy's conduction edge is the centre of its lowest unfolded valley. Its valence edge comes from the centre of its cell's three top levels, split again by the standard three-band formula, with its parents' calculated splitting under this strain and the cell's own strength of spin–orbit coupling.", "check_against_measurements": {"summary": "Against 14 measured junctions between families, the barrier for holes missed by 0.38 eV on average and by up to 0.75. Ten have germanium or its tin alloy as one side, six of them from one laboratory, and all ten steps came out too large in size. Only two join a III–V to a II–VI, and both came out about 0.2 eV too small. The other two, with silicon and copper chloride, came out 0.6 eV too small, and silicon-rich layers were left out of these rules after that was seen. Ten were measured on (001), where the offset depends on the interface's make-up, and all were calculated on (110). Barriers for electrons missed by 0.34 on average, their changes were no better than predicting none, and the gaps weren't scored.", "properties": {"barrier for holes": {"bar": "missed, with values 0.38 eV off on average against a bar of 0.34, though its error in a change is 0.17 where predicting no change has 0.49", "least_change_taken_as_resolved": "0.65 eV"}}, "failed": {"barrier for electrons": "an error in a change of 0.34 eV, against a bar of 0.17 and 0.33 for predicting no change"}}, "limits": "The atoms are at rest and the interfaces abrupt. Each layer is taken as coherent and uniform, whether or not it could be grown so. This method's gaps are mostly too small, by up to about 0.3 eV in cubic III–V compounds, 0.5 in cubic II–VI ones and 0.9 in ZnO, so it can close a narrow gap that is really open. Real interfaces between families mix and dope each other, which is left out. Against the centre of the top levels in cells of 256 atoms, in r²SCAN without spin–orbit coupling, an alloy's valence edge was mostly within 0.04 eV, but up to 0.12 too low in alloys of very unlike anions, whose highest, partly localised level lay up to 0.18 above it. The small cell also mixes the valleys, so the conduction edge can lie 0.3 eV above the cell's lowest level, and is then uncertain by about 0.1.", "definition": "A barrier is the step in energy that a carrier meets in passing from the first layer into the second, as the mean of the superlattice's two interfaces. For electrons it is the second layer's conduction edge less the first's, and for holes the first layer's valence edge less the second's.", "barriers_eV": {"HSE06": {"electrons": -0.312, "holes": 1.493}, "HSE06 with spin–orbit coupling": {"electrons": -0.312, "holes": 1.513}}, "alignment_as_calculated": "of type II, with electrons in the second layer and holes in the first, whose edges lie 1.27 eV apart, though its smaller barrier is near enough to zero for the method's error to change the type", "first_layer": {"material": "AlAs0.6875Sb0.3125", "cell": "one special quasirandom structure of 32 atoms", "unstrained_a_by_Vegards_law_A": 5.821, "mean_strain_in_plane_percent": 1.1, "strain_along_growth_axis_percent": -0.59, "mean_tensile_stress_in_plane_GPa": 1.6, "mean_bond_lengths_A": {"Al–As": 2.491, "Al–Sb": 2.636}, "band_gap_eV": {"HSE06": 1.693, "HSE06 with spin–orbit coupling": 1.586}, "HSE06_valleys_above_conduction_edge_eV": {"X": [0.0, 0.0, 0.0], "Δ": [0.1, 0.1, 0.1], "Γ": [0.37], "L": [0.39, 0.39, 0.51, 0.54]}, "splitting_of_top_two_valence_bands_from_its_parents_under_this_strain_eV": 0.093, "small_cells_own_highest_level_above_the_valence_edge_eV": 0.05, "structure_before_relaxing": {"cell_A": [[8.323, 0.0, 0.0], [0.0, 11.77, 0.0], [0.0, 0.0, 8.178]], "symbols": ["Al", "As", "Al", "As", "Al", "Sb", "Al", "As", "Al", "As", "Al", "As", "Al", "As", "Al", "Sb", "Al", "As", "Al", "As", "Al", "As", "Al", "As", "Al", "As", "Al", "Sb", "Al", "Sb", "Al", "Sb"], "positions_A": [[0.0, 0.0, 1.022], [0.0, 1.471, 3.067], [2.081, 2.942, 3.067], [2.081, 4.414, 1.022], [0.0, 0.0, 5.111], [0.0, 1.471, 7.156], [2.081, 2.942, 7.156], [2.081, 4.414, 5.111], [0.0, 5.885, 1.022], [0.0, 7.356, 3.067], [2.081, 8.828, 3.067], [2.081, 10.299, 1.022], [0.0, 5.885, 5.111], [0.0, 7.356, 7.156], [2.081, 8.828, 7.156], [2.081, 10.299, 5.111], [4.161, 0.0, 1.022], [4.161, 1.471, 3.067], [6.242, 2.942, 3.067], [6.242, 4.414, 1.022], [4.161, 0.0, 5.111], [4.161, 1.471, 7.156], [6.242, 2.942, 7.156], [6.242, 4.414, 5.111], [4.161, 5.885, 1.022], [4.161, 7.356, 3.067], [6.242, 8.828, 3.067], [6.242, 10.299, 1.022], [4.161, 5.885, 5.111], [4.161, 7.356, 7.156], [6.242, 8.828, 7.156], [6.242, 10.299, 5.111]]}, "structure_after_relaxing": {"cell_A": [[8.323, 0.0, 0.0], [0.0, 11.77, 0.0], [0.0, 0.0, 8.184]], "symbols": ["Al", "As", "Al", "As", "Al", "Sb", "Al", "As", "Al", "As", "Al", "As", "Al", "As", "Al", "Sb", "Al", "As", "Al", "As", "Al", "As", "Al", "As", "Al", "As", "Al", "Sb", "Al", "Sb", "Al", "Sb"], "positions_A": [[0.1, 0.012, 1.142], [0.016, 1.582, 3.035], [2.074, 2.97, 3.065], [2.079, 4.42, 1.054], [-0.001, 0.112, 4.982], [0.01, 1.552, 7.179], [2.168, 3.067, 7.161], [2.08, 4.417, 5.08], [0.003, 5.825, 1.033], [0.019, 7.273, 3.055], [2.092, 8.711, 2.985], [2.087, 10.303, 1.071], [0.019, 5.843, 5.106], [0.032, 7.263, 7.178], [1.979, 8.822, 7.267], [2.084, 10.306, 5.089], [4.067, 0.083, 1.03], [4.145, 1.565, 3.05], [6.248, 2.953, 3.05], [6.242, 4.423, 1.055], [4.154, 0.178, 5.117], [4.141, 1.569, 7.186], [6.146, 3.047, 7.177], [6.242, 4.418, 5.082], [4.159, 5.767, 1.125], [4.137, 7.273, 3.051], [6.227, 8.613, 3.062], [6.239, 10.306, 1.059], [4.146, 5.787, 5.005], [4.145, 7.292, 7.171], [6.362, 8.724, 7.162], [6.232, 10.305, 5.075]]}}, "second_layer": {"material": "Zn0.4375Mg0.5625Se", "cell": "one special quasirandom structure of 32 atoms", "unstrained_a_by_Vegards_law_A": 5.809, "mean_strain_in_plane_percent": 1.31, "strain_along_growth_axis_percent": -1.08, "mean_tensile_stress_in_plane_GPa": 1.3, "mean_bond_lengths_A": {"Mg–Se": 2.57, "Zn–Se": 2.477}, "band_gap_eV": {"HSE06": 2.874, "HSE06 with spin–orbit coupling": 2.787}, "HSE06_valleys_above_conduction_edge_eV": {"Γ": [0.0], "X": [1.1, 1.11, 1.08], "Δ": [1.27, 1.27, 1.24], "L": [1.29, 1.28, 1.51, 1.48]}, "splitting_of_top_two_valence_bands_from_its_parents_under_this_strain_eV": 0.1, "small_cells_own_highest_level_above_the_valence_edge_eV": -0.002, "structure_before_relaxing": {"cell_A": [[8.323, 0.0, 0.0], [0.0, 11.77, 0.0], [0.0, 0.0, 8.151]], "symbols": ["Zn", "Se", "Zn", "Se", "Mg", "Se", "Mg", "Se", "Zn", "Se", "Zn", "Se", "Mg", "Se", "Zn", "Se", "Zn", "Se", "Mg", "Se", "Mg", "Se", "Mg", "Se", "Mg", "Se", "Zn", "Se", "Mg", "Se", "Mg", "Se"], "positions_A": [[0.0, 0.0, 1.019], [0.0, 1.471, 3.057], [2.081, 2.942, 3.057], [2.081, 4.414, 1.019], [0.0, 0.0, 5.095], [0.0, 1.471, 7.132], [2.081, 2.942, 7.132], [2.081, 4.414, 5.095], [0.0, 5.885, 1.019], [0.0, 7.356, 3.057], [2.081, 8.828, 3.057], [2.081, 10.299, 1.019], [0.0, 5.885, 5.095], [0.0, 7.356, 7.132], [2.081, 8.828, 7.132], [2.081, 10.299, 5.095], [4.161, 0.0, 1.019], [4.161, 1.471, 3.057], [6.242, 2.942, 3.057], [6.242, 4.414, 1.019], [4.161, 0.0, 5.095], [4.161, 1.471, 7.132], [6.242, 2.942, 7.132], [6.242, 4.414, 5.095], [4.161, 5.885, 1.019], [4.161, 7.356, 3.057], [6.242, 8.828, 3.057], [6.242, 10.299, 1.019], [4.161, 5.885, 5.095], [4.161, 7.356, 7.132], [6.242, 8.828, 7.132], [6.242, 10.299, 5.095]]}, "structure_after_relaxing": {"cell_A": [[8.323, 0.0, 0.0], [0.0, 11.77, 0.0], [0.0, 0.0, 8.126]], "symbols": ["Zn", "Se", "Zn", "Se", "Mg", "Se", "Mg", "Se", "Zn", "Se", "Zn", "Se", "Mg", "Se", "Zn", "Se", "Zn", "Se", "Mg", "Se", "Mg", "Se", "Mg", "Se", "Mg", "Se", "Zn", "Se", "Mg", "Se", "Mg", "Se"], "positions_A": [[0.028, -0.043, 1.04], [0.064, 1.46, 2.995], [2.06, 2.918, 3.006], [2.024, 4.449, 1.073], [0.011, -0.074, 5.052], [0.002, 1.382, 7.159], [2.071, 2.896, 7.144], [2.094, 4.354, 5.018], [0.03, 5.93, 1.04], [0.004, 7.45, 2.984], [2.071, 8.841, 3.007], [2.08, 10.31, 1.015], [0.037, 5.901, 5.052], [0.063, 7.374, 7.171], [2.062, 8.825, 7.152], [2.059, 10.173, 5.081], [4.135, -0.037, 1.043], [4.088, 1.481, 2.988], [6.252, 2.92, 3.015], [6.311, 4.517, 1.013], [4.118, -0.074, 5.049], [4.161, 1.397, 7.163], [6.253, 2.899, 7.143], [6.247, 4.43, 5.083], [4.15, 5.92, 1.042], [4.17, 7.508, 3.034], [6.263, 8.857, 3.012], [6.244, 10.389, 1.084], [4.148, 5.919, 5.049], [4.092, 7.427, 7.118], [6.244, 8.829, 7.162], [6.236, 10.25, 5.03]]}}, "superlattice_before_relaxing": {"cell_A": [[8.323, 0.0, 0.0], [0.0, 11.77, 0.0], [0.0, 0.0, 32.62]], "symbols": ["Al", "As", "Al", "As", "Al", "Sb", "Al", "As", "Al", "As", "Al", "As", "Al", "As", "Al", "Sb", "Al", "As", "Al", "As", "Al", "As", "Al", "As", "Al", "As", "Al", "Sb", "Al", "Sb", "Al", "Sb", "Al", "As", "Al", "As", "Al", "Sb", "Al", "As", "Al", "As", "Al", "As", "Al", "As", "Al", "Sb", "Al", "As", "Al", "As", "Al", "As", "Al", "As", "Al", "As", "Al", "Sb", "Al", "Sb", "Al", "Sb", "Zn", "Se", "Zn", "Se", "Mg", "Se", "Mg", "Se", "Zn", "Se", "Zn", "Se", "Mg", "Se", "Zn", "Se", "Zn", "Se", "Mg", "Se", "Mg", "Se", "Mg", "Se", "Mg", "Se", "Zn", "Se", "Mg", "Se", "Mg", "Se", "Zn", "Se", "Zn", "Se", "Mg", "Se", "Mg", "Se", "Zn", "Se", "Zn", "Se", "Mg", "Se", "Zn", "Se", "Zn", "Se", "Mg", "Se", "Mg", "Se", "Mg", "Se", "Mg", "Se", "Zn", "Se", "Mg", "Se", "Mg", "Se"], "positions_A": [[0.1, 0.012, 1.142], [0.016, 1.582, 3.035], [2.074, 2.97, 3.065], [2.079, 4.42, 1.054], [8.321, 0.112, 4.982], [0.01, 1.552, 7.179], [2.168, 3.067, 7.161], [2.08, 4.417, 5.08], [0.003, 5.825, 1.033], [0.019, 7.273, 3.055], [2.092, 8.711, 2.985], [2.087, 10.303, 1.071], [0.019, 5.843, 5.106], [0.032, 7.263, 7.178], [1.979, 8.822, 7.267], [2.084, 10.306, 5.089], [4.067, 0.083, 1.03], [4.145, 1.565, 3.05], [6.248, 2.953, 3.05], [6.242, 4.423, 1.055], [4.154, 0.178, 5.117], [4.141, 1.569, 7.186], [6.146, 3.047, 7.177], [6.242, 4.418, 5.082], [4.159, 5.767, 1.125], [4.137, 7.273, 3.051], [6.227, 8.613, 3.062], [6.239, 10.306, 1.059], [4.146, 5.787, 5.005], [4.145, 7.292, 7.171], [6.362, 8.724, 7.162], [6.232, 10.305, 5.075], [0.1, 0.012, 9.326], [0.016, 1.582, 11.219], [2.074, 2.97, 11.249], [2.079, 4.42, 9.238], [8.321, 0.112, 13.166], [0.01, 1.552, 15.363], [2.168, 3.067, 15.345], [2.08, 4.417, 13.264], [0.003, 5.825, 9.217], [0.019, 7.273, 11.238], [2.092, 8.711, 11.169], [2.087, 10.303, 9.255], [0.019, 5.843, 13.29], [0.032, 7.263, 15.361], [1.979, 8.822, 15.451], [2.084, 10.306, 13.272], [4.067, 0.083, 9.214], [4.145, 1.565, 11.234], [6.248, 2.953, 11.234], [6.242, 4.423, 9.239], [4.154, 0.178, 13.3], [4.141, 1.569, 15.369], [6.146, 3.047, 15.36], [6.242, 4.418, 13.266], [4.159, 5.767, 9.309], [4.137, 7.273, 11.234], [6.227, 8.613, 11.246], [6.239, 10.306, 9.243], [4.146, 5.787, 13.189], [4.145, 7.292, 15.355], [6.362, 8.724, 15.346], [6.232, 10.305, 13.259], [0.028, 11.727, 17.408], [0.064, 1.46, 19.362], [2.06, 2.918, 19.374], [2.024, 4.449, 17.44], [0.011, 11.696, 21.419], [0.002, 1.382, 23.526], [2.071, 2.896, 23.511], [2.094, 4.354, 21.385], [0.03, 5.93, 17.408], [0.004, 7.45, 19.351], [2.071, 8.841, 19.374], [2.08, 10.31, 17.383], [0.037, 5.901, 21.42], [0.063, 7.374, 23.538], [2.062, 8.825, 23.52], [2.059, 10.173, 21.449], [4.135, 11.733, 17.41], [4.088, 1.481, 19.356], [6.252, 2.92, 19.382], [6.311, 4.517, 17.38], [4.118, 11.696, 21.417], [4.161, 1.397, 23.53], [6.253, 2.899, 23.51], [6.247, 4.43, 21.45], [4.15, 5.92, 17.409], [4.17, 7.508, 19.401], [6.263, 8.857, 19.38], [6.244, 10.389, 17.452], [4.148, 5.919, 21.417], [4.092, 7.427, 23.486], [6.244, 8.829, 23.53], [6.236, 10.25, 21.398], [0.028, 11.727, 25.534], [0.064, 1.46, 27.488], [2.06, 2.918, 27.5], [2.024, 4.449, 25.566], [0.011, 11.696, 29.546], [0.002, 1.382, 31.652], [2.071, 2.896, 31.637], [2.094, 4.354, 29.511], [0.03, 5.93, 25.534], [0.004, 7.45, 27.477], [2.071, 8.841, 27.5], [2.08, 10.31, 25.509], [0.037, 5.901, 29.546], [0.063, 7.374, 31.664], [2.062, 8.825, 31.646], [2.059, 10.173, 29.575], [4.135, 11.733, 25.537], [4.088, 1.481, 27.482], [6.252, 2.92, 27.508], [6.311, 4.517, 25.506], [4.118, 11.696, 29.543], [4.161, 1.397, 31.656], [6.253, 2.899, 31.637], [6.247, 4.43, 29.576], [4.15, 5.92, 25.535], [4.17, 7.508, 27.528], [6.263, 8.857, 27.506], [6.244, 10.389, 25.578], [4.148, 5.919, 29.543], [4.092, 7.427, 31.612], [6.244, 8.829, 31.656], [6.236, 10.25, 29.524]]}, "superlattice_after_relaxing": {"cell_A": [[8.323, 0.0, 0.0], [0.0, 11.77, 0.0], [0.0, 0.0, 32.62]], "symbols": ["Al", "As", "Al", "As", "Al", "Sb", "Al", "As", "Al", "As", "Al", "As", "Al", "As", "Al", "Sb", "Al", "As", "Al", "As", "Al", "As", "Al", "As", "Al", "As", "Al", "Sb", "Al", "Sb", "Al", "Sb", "Al", "As", "Al", "As", "Al", "Sb", "Al", "As", "Al", "As", "Al", "As", "Al", "As", "Al", "Sb", "Al", "As", "Al", "As", "Al", "As", "Al", "As", "Al", "As", "Al", "Sb", "Al", "Sb", "Al", "Sb", "Zn", "Se", "Zn", "Se", "Mg", "Se", "Mg", "Se", "Zn", "Se", "Zn", "Se", "Mg", "Se", "Zn", "Se", "Zn", "Se", "Mg", "Se", "Mg", "Se", "Mg", "Se", "Mg", "Se", "Zn", "Se", "Mg", "Se", "Mg", "Se", "Zn", "Se", "Zn", "Se", "Mg", "Se", "Mg", "Se", "Zn", "Se", "Zn", "Se", "Mg", "Se", "Zn", "Se", "Zn", "Se", "Mg", "Se", "Mg", "Se", "Mg", "Se", "Mg", "Se", "Zn", "Se", "Mg", "Se", "Mg", "Se"], "positions_A": [[0.086, 0.075, 1.116], [0.015, 1.703, 2.974], [2.079, 3.101, 3.092], [2.081, 4.52, 1.094], [8.319, 0.233, 4.937], [0.009, 1.66, 7.15], [2.168, 3.176, 7.18], [2.081, 4.533, 5.111], [0.015, 5.876, 1.151], [0.018, 7.399, 3.094], [2.085, 8.827, 2.994], [2.08, 10.376, 1.06], [0.018, 5.958, 5.128], [0.032, 7.385, 7.188], [1.979, 8.941, 7.268], [2.083, 10.43, 5.092], [4.076, 0.073, 1.173], [4.146, 1.687, 3.076], [6.243, 3.096, 3.068], [6.241, 4.55, 1.086], [4.158, 0.294, 5.133], [4.143, 1.682, 7.196], [6.148, 3.158, 7.187], [6.242, 4.534, 5.108], [4.145, 5.875, 1.107], [4.14, 7.401, 3.014], [6.234, 8.746, 3.054], [6.242, 10.37, 0.999], [4.147, 5.906, 4.98], [4.147, 7.413, 7.149], [6.364, 8.847, 7.182], [6.235, 10.42, 5.085], [0.103, 0.124, 9.305], [0.02, 1.701, 11.195], [2.076, 3.096, 11.26], [2.079, 4.539, 9.248], [8.322, 0.215, 13.126], [-0.002, 1.569, 15.361], [2.154, 3.067, 15.297], [2.079, 4.534, 13.295], [0.004, 5.944, 9.216], [0.023, 7.386, 11.232], [2.098, 8.822, 11.175], [2.089, 10.415, 9.259], [0.011, 5.971, 13.282], [0.004, 7.402, 15.325], [1.994, 8.855, 15.398], [2.09, 10.425, 13.277], [4.068, 0.194, 9.212], [4.145, 1.687, 11.214], [6.25, 3.068, 11.219], [6.245, 4.542, 9.235], [4.162, 0.293, 13.262], [4.167, 1.642, 15.333], [6.173, 3.085, 15.262], [6.246, 4.536, 13.245], [4.161, 5.885, 9.288], [4.137, 7.375, 11.221], [6.224, 8.717, 11.292], [6.239, 10.415, 9.282], [4.154, 5.918, 13.197], [4.167, 7.393, 15.365], [6.338, 8.866, 15.435], [6.236, 10.417, 13.316], [0.023, 11.711, 17.366], [0.061, 1.329, 19.418], [2.055, 2.766, 19.344], [2.006, 4.338, 17.408], [0.02, 11.576, 21.464], [-0.006, 1.279, 23.549], [2.064, 2.783, 23.485], [2.081, 4.233, 21.348], [0.023, 5.929, 17.247], [0.0, 7.329, 19.317], [2.067, 8.729, 19.385], [2.09, 10.266, 17.412], [0.022, 5.78, 21.388], [0.059, 7.241, 23.521], [2.061, 8.7, 23.523], [2.072, 10.066, 21.461], [4.147, 11.812, 17.208], [4.098, 1.361, 19.325], [6.264, 2.774, 19.347], [6.326, 4.392, 17.339], [4.133, 11.594, 21.4], [4.16, 1.295, 23.517], [6.252, 2.804, 23.495], [6.237, 4.307, 21.408], [4.154, 5.758, 17.52], [4.162, 7.387, 19.471], [6.254, 8.733, 19.363], [6.241, 10.296, 17.429], [4.133, 5.785, 21.463], [4.093, 7.297, 23.52], [6.246, 8.701, 23.493], [6.242, 10.139, 21.376], [0.024, 11.612, 25.551], [0.057, 1.333, 27.518], [2.057, 2.788, 27.487], [2.019, 4.319, 25.551], [0.03, 11.575, 29.582], [0.026, 1.369, 31.647], [2.081, 2.93, 31.681], [2.078, 4.242, 29.479], [0.026, 5.806, 25.532], [-0.001, 7.326, 27.488], [2.072, 8.723, 27.514], [2.08, 10.19, 25.516], [0.03, 5.775, 29.558], [0.103, 7.246, 31.707], [2.08, 8.848, 31.773], [2.078, 10.053, 29.596], [4.134, 11.629, 25.531], [4.093, 1.358, 27.503], [6.253, 2.804, 27.512], [6.3, 4.394, 25.509], [4.129, 11.589, 29.581], [4.135, 1.364, 31.686], [6.241, 2.893, 31.729], [6.241, 4.313, 29.585], [4.137, 5.792, 25.568], [4.168, 7.377, 27.568], [6.256, 8.742, 27.455], [6.239, 10.268, 25.532], [4.128, 5.77, 29.568], [4.056, 7.25, 31.685], [6.241, 8.631, 31.521], [6.243, 10.138, 29.464]]}, "run_times": ["r²SCAN+rVV10 relaxation of a strained layer in VASP, 2 runs (32 atoms): 1,669 to 2,142 s each on 16 vCPUs (AMD EPYC).", "r²SCAN and HSE06 levels of a strained layer in VASP, 2 runs (32 atoms): 722 to 2,408 s each on 16 vCPUs (AMD EPYC).", "r²SCAN levels of a strained layer, without and with spin–orbit coupling, in VASP, 2 runs (32 atoms): 308 to 533 s each on 16 vCPUs (AMD EPYC, Intel Xeon).", "r²SCAN relaxation of the superlattice in VASP (128 atoms): 2,422 s on 60 vCPUs (AMD EPYC)."]}